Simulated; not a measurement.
{"formula": "CeGdO2S", "space_group": "P3m1", "property": "electric field gradients and quadrupole couplings", "method": {"name": "r²SCAN", "program": "dft", "known_error": "In our tests on 74 crystals, none a known magnet or with a U, 83 quadrupole couplings lay typically 10% from the measured ones, but small ones can be far off, and in four salts with nearly degenerate d orbitals Fe's Mössbauer splittings were mostly 1.6 to 3 times too large."}, "notes": ["The gradients are for atoms at rest. Vzz is the tensor's principal value of largest size. A coupling is the size of eQVzz/h, for the isotope's tabulated quadrupole moment Q (Stone, IAEA, INDC(NDS)-0833, 2021). A site's number counts its element's sites in the structure's order.", "Spin–orbit coupling is left out, which can move the gradients at and beside Ce and Gd. In our tests it moved some heavy elements' by next to nothing, and Bi's in Bi₂Se₃ by over half.", "The gradient at Gd is less sure than the known error says: in our tests on three metals, Gd's was 0.4 to 1.6 times the measured one.", "The gradients are those of the magnetic state, whose order, uneven filling of the orbitals or slight distortion can give a site a gradient or an asymmetry that the structure's symmetry forbids. Where it makes a site's atoms differ, the largest is given. An NQR line leaves out the hyperfine field of that order, which would split it.", "The remaining notes are on the crystal's structure and ground state.", "r²SCAN leaves the 4f electron of trivalent Ce at the Fermi level, which can make an insulator a metal. A partly filled 4f shell has several states in r²SCAN, and a calculation can end in one that is up to 0.1 eV per atom above the lowest.", "Beside the open 4f shell of trivalent Ce, Eu or Yb, the gap in r²SCAN usually opens at the 4f levels, and was 4 to 8 times too narrow in our tests on five oxides.", "r²SCAN can choose the wrong magnetic order, or give one to a crystal that really has none."], "caution": "The crystal's structure or ground state is in some doubt; see the notes after the results.", "values": {"sites": {"Ce": {"Vzz_1e21_V_per_m2": null}, "Gd": {"Vzz_1e21_V_per_m2": 0.97, "asymmetry": 0.0, "isotope": "155Gd", "quadrupole_coupling_size_MHz": 29.9, "highest_NQR_line_MHz": 15.0}, "O1": {"Vzz_1e21_V_per_m2": -1.83, "asymmetry": 0.0, "Vzz_axis": "along c (towards a neighbouring Ce)", "isotope": "17O", "quadrupole_coupling_size_MHz": 1.13, "highest_NQR_line_MHz": 0.339}, "O2": {"Vzz_1e21_V_per_m2": -0.79, "asymmetry": 0.0, "Vzz_axis": "along c (towards a neighbouring Gd)", "isotope": "17O", "quadrupole_coupling_size_MHz": 0.491, "highest_NQR_line_MHz": 0.147}, "S": {"Vzz_1e21_V_per_m2": 1.27, "asymmetry": 0.0, "isotope": "33S", "quadrupole_coupling_size_MHz": 2.12, "highest_NQR_line_MHz": 1.06}}}, "structure": {"cell": {"a": 3.926, "c": 6.774}, "sites": [["Ce", "1a", 0, 0, 0], ["Gd", "1b", "1/3", "2/3", 0.4369], ["O", "1a", 0, 0, 0.3541], ["O", "1b", "1/3", "2/3", 0.0969], ["S", "1c", "2/3", "1/3", 0.7125]], "relaxed_in": "r²SCAN", "starting_structure": "a calculated one from the Open Quantum Materials Database"}, "ground_state": {"method": "r²SCAN", "program": "dft", "energy_above_hull_meV_per_atom": 10, "magnetic_order": "ferrimagnetic", "kind_of_order_is_decided_in_this_method": false}, "notes_on_the_results": {"notes": ["In 10²¹ V/m², Vzz comes out as +4.55 (asymmetry 0.00) at Ce. That isn't given as a value, since the f shell may be partly filled, and this calculation can't be relied on for which of its orbitals are filled.", "By Löwdin's projections, O1's p orbital along the axis of Vzz holds 1.67 electrons, and the two across it 1.64 each on average; O2's p orbital along the axis of Vzz holds 1.65 electrons, and the two across it 1.63 each on average. These counts move charge from anions to cations, so they compare only between sites with like neighbours, and to about 0.03 electron. In our tests an imbalance of under 0.2 electron followed the gradient poorly.", "The remaining notes are on the crystal's structure and ground state.", "The magnetic order is undecided, since the lowest states are too close to rank with confidence.", "The gap depends on the order: in r²SCAN and on the same k-points, another state, with opposed spins and no net moment, has a gap that is 0.13 eV wider."]}, "run_times": {"this_property": ["r²SCAN single point with electric field gradients (5 atoms, 576 k-points, spin-polarised): 68 s on 4 vCPUs (Intel Xeon).", "r²SCAN single point (5 atoms, 576 k-points, spin-polarised): 2.5 min on 4 vCPUs (Intel Xeon).", "Together these used 14 vCPU-minutes."]}}